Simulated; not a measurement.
{"material": "amorphous SiO₂/largely crystalline HfO₂ with an oxide layer of 50% Be and 50% Zr", "family": "dipole layers between amorphous silica and largely crystalline hafnia", "design": {"dopant": "Zr", "codopant": "Be", "share": 50}, "added_cations_1e14_per_cm2": {"Be": 3.63, "Zr": 3.63}, "method": "Learned potentials made this structure. NEP89 quenched the two films, and PET-MAD relaxed them, and then, with every mass set to 25 u, melted the middle of the stack at 5000 K, held it at 3200 K for 4.5 ps, cooled it to 1400 K in 9 ps and then to 100 K, and relaxed it. r²SCAN at 500 eV (PAW, Γ point, dipole correction) then relaxed it for up to 12 steps, towards 0.12 eV/Å. Atoms tagged 0 stayed where the potentials put them, and those tagged 2 moved as one body. The undoped stacks' and crystalline oxides' values were calculated beforehand in the DFT code, with the same PAW files. A threshold shift is the vacuum step of a blank, which is the same stack with a layer of HfO₂, less this stack's.", "check_against_measurements": "This method missed its check: for six elements, differences between mean shifts were 0.32 V off, where 0.25 was allowed and predicting no change gives 0.44. That supports a large change's direction, and not its size. The other quantities are unchecked. No measured shift was compared for Be. No measured shift was compared for Zr.", "limits": "There is no silicon channel, gate metal or fixed charge, and the layer was put at the interface by hand. The potentials have no explicit long-range electrostatics. PET-MAD's energies favour large dipoles more than r²SCAN's do, so it probably exaggerates differences between layers. The slab's free faces can set its gap. The melt's height is fixed by an assumed volume for each oxide, which the added thickness mostly repeats.", "note": "This is one small glass. Its step scatters from glass to glass by 0.6 to 1.2 V, depending on the layer, so only the mean of many is a prediction. A state's shares are as the DFT code divides it among the atoms, and another division would give other shares.", "zero_of_the_shifts": "The blank only adds HfO₂ to HfO₂, which should shift nothing, yet its vacuum step lies 0.26 ± 0.05 V from that of the stack with no layer, for an unknown cause. So the zero of these shifts is unsure by about that much, and those from the blank were mostly more negative than the measured ones.", "threshold_shift_of_all_cells_V": {"mean": 0.034, "standard_error": 0.067, "cells": 128, "mean_from_the_stack_with_no_layer": 0.299}, "r2SCAN": {"vacuum_step_hafnia_less_silica_eV": -0.769, "slab_gap_eV": 4.02, "highest_filled_state_shares": {"Si": 0.0, "O": 0.95, "Hf": 0.05, "Zr": 0.0, "Be": 0.0}, "lowest_empty_state_shares": {"Si": 0.0, "O": 0.42, "Hf": 0.37, "Zr": 0.21, "Be": 0.0}, "threshold_shift_V": -0.704, "largest_force_left_eV_per_angstrom": 0.088, "dopants": {"Be": {"effective_coordination_number": 3.08, "oxygen_bond_angstrom": 1.57, "share_of_its_oxygens_on_Si": 0.42, "share_of_its_oxygens_on_Hf": 0.58}, "Zr": {"effective_coordination_number": 5.07, "oxygen_bond_angstrom": 2.073, "share_of_its_oxygens_on_Si": 0.06, "share_of_its_oxygens_on_Hf": 0.82}}, "Si_O_Si_bridges": 45, "oxygens_on_one_Si": 6, "O_O_bonds": 0}, "structure_from_the_learned_potentials": {"cell_angstrom": [10.5, 10.5, 29.0], "elements": "Si Si O O O O O Si O O Si O O O Si O O O Si O O Si Si O O O O Si O O O O Si O Si O Si O Si O O O O O Si O Si Si Si O O Si Si O O O O O O Si O O O O O Si O Si Si O Si O O O O Hf O Hf Hf Hf O O O O O O Hf Hf Hf O O O Hf Hf Hf O O O O O Hf O O O O Hf Hf O O Hf O Hf O O O Hf Hf O O O Hf Hf O O Hf O Hf Hf O Hf O Hf O O O O O O O O O O O O O Zr O O Zr O O Be O O O Be O Zr O Be O O Be Zr", "tags": "00011101010000001100100100011011000111101101111110000000010110110001011022212212211211211212211211212222111122221212121212111122212211111111222211111111111111111111", "positions_angstrom": [[7.484, 8.54, 6.454], [7.099, 0.85, 6.443], [1.597, 6.34, 6.112], [2.292, 0.022, 12.805], [5.24, 4.482, 12.389], [8.028, 8.739, 11.275], [4.735, 9.194, 9.121], [8.212, 9.554, 12.704], [6.748, 2.186, 5.576], [9.666, 10.179, 12.222], [2.865, 2.581, 6.579], [6.34, 3.605, 7.687], [8.898, 7.745, 6.501], [1.711, 3.65, 6.142], [1.023, 4.974, 6.753], [5.766, 0.5, 7.342], [2.74, 5.024, 12.788], [7.839, 4.406, 12.322], [5.43, 6.338, 6.218], [4.28, 2.982, 5.939], [6.388, 2.426, 11.288], [6.027, 9.98, 8.593], [9.657, 0.68, 8.273], [9.513, 2.596, 11.627], [5.428, 6.012, 7.833], [2.886, 7.628, 8.069], [1.308, 4.886, 8.355], [3.712, 4.044, 12.024], [1.523, 6.202, 10.543], [9.919, 5.189, 6.562], [6.588, 0.248, 9.93], [10.187, 4.186, 13.652], [6.574, 5.019, 8.47], [10.076, 2.051, 9.067], [5.82, 3.424, 6.146], [1.369, 3.124, 10.429], [6.21, 0.836, 11.389], [3.532, 2.508, 12.707], [1.599, 7.678, 11.167], [6.456, 7.503, 5.788], [3.035, 1.25, 10.466], [9.863, 4.659, 9.996], [7.07, 8.876, 8.002], [3.129, 7.494, 16.606], [6.523, 4.038, 11.488], [6.512, 4.78, 10.052], [8.98, 3.421, 12.964], [3.33, 0.961, 12.046], [9.5, 9.323, 10.811], [3.097, 2.569, 8.179], [2.08, 8.963, 5.983], [1.762, 10.338, 6.813], [2.645, 7.499, 6.464], [8.332, 1.097, 7.463], [2.472, 10.2, 8.257], [7.482, 9.965, 5.642], [10.321, 6.966, 8.512], [2.654, 8.66, 10.478], [4.007, 6.961, 5.775], [0.461, 5.726, 9.426], [8.12, 8.634, 13.973], [2.395, 1.121, 6.058], [9.487, 10.04, 9.39], [3.736, 3.826, 10.414], [0.201, 0.15, 7.142], [9.241, 6.435, 7.391], [7.943, 5.784, 8.082], [10.271, 3.086, 10.295], [3.154, 8.936, 8.991], [0.121, 8.206, 10.889], [2.771, 2.686, 9.756], [5.884, 4.93, 5.49], [5.649, 4.21, 21.493], [5.652, 7.711, 21.487], [8.177, 0.717, 21.688], [0.802, 0.707, 19.103], [8.174, 7.715, 21.684], [4.393, 0.71, 23.071], [5.372, 0.913, 19.462], [9.643, 4.213, 23.083], [2.923, 7.707, 21.678], [8.471, 8.986, 17.544], [6.477, 5.986, 19.894], [0.402, 0.723, 21.489], [1.188, 7.351, 18.372], [4.595, 7.542, 18.812], [4.394, 4.208, 23.076], [8.813, 1.998, 16.182], [2.824, 3.143, 18.157], [5.683, 2.462, 23.451], [8.22, 2.481, 14.074], [0.398, 4.21, 21.5], [9.643, 7.714, 23.072], [4.162, 3.092, 14.954], [4.728, 6.272, 16.892], [3.243, 2.456, 23.505], [9.521, 1.335, 18.05], [9.081, 6.225, 18.98], [0.434, 9.465, 23.434], [10.432, 1.545, 15.356], [1.811, 9.461, 21.966], [0.401, 7.709, 21.489], [2.927, 0.713, 21.68], [3.244, 9.458, 23.492], [7.562, 0.46, 15.48], [5.34, 0.461, 16.192], [5.883, 4.097, 19.318], [6.884, 2.353, 19.915], [8.493, 5.968, 23.504], [9.646, 0.714, 23.074], [5.654, 0.72, 21.491], [1.807, 2.46, 21.979], [7.18, 0.358, 12.685], [5.682, 9.461, 23.438], [4.353, 2.618, 19.513], [7.059, 5.963, 21.976], [1.677, 0.525, 15.69], [8.174, 4.214, 21.696], [7.076, 4.139, 17.741], [3.244, 5.963, 23.502], [8.422, 5.518, 17.268], [7.062, 9.465, 21.975], [1.669, 2.376, 19.808], [1.448, 6.079, 14.859], [8.156, 10.45, 18.744], [4.285, 4.864, 18.244], [4.392, 7.708, 23.066], [1.806, 5.958, 21.978], [8.496, 9.464, 23.503], [7.586, 8.436, 15.877], [0.433, 5.965, 23.45], [7.059, 2.464, 21.981], [1.349, 9.605, 17.206], [4.213, 10.376, 18.131], [6.721, 9.681, 19.893], [1.15, 9.15, 14.761], [6.598, 0.944, 17.811], [5.688, 1.82, 14.592], [9.794, 9.723, 19.68], [6.81, 6.625, 16.54], [8.495, 2.463, 23.51], [5.682, 5.962, 23.443], [0.435, 2.46, 23.453], [2.923, 4.209, 21.694], [1.615, 4.396, 17.221], [0.99, 7.642, 16.162], [2.186, 2.738, 15.014], [1.974, 7.671, 12.749], [10.161, 7.752, 19.475], [4.466, 4.983, 15.426], [3.565, 0.316, 15.306], [2.105, 6.21, 13.471], [1.938, 9.598, 19.842], [4.812, 0.305, 11.971], [5.732, 9.006, 16.016], [7.122, 1.329, 14.146], [4.288, 2.445, 16.805], [0.808, 4.144, 15.377], [9.416, 3.975, 16.356], [5.568, 7.225, 19.939], [1.804, 1.499, 17.497], [9.553, 6.992, 16.2], [1.835, 9.18, 13.395], [3.042, 8.736, 18.316]]}, "structure_after_r2SCAN": {"cell_angstrom": [10.5, 10.5, 29.0], "elements": "Si Si O O O O O Si O O Si O O O Si O O O Si O O Si Si O O O O Si O O O O Si O Si O Si O Si O O O O O Si O Si Si Si O O Si Si O O O O O O Si O O O O O Si O Si Si O Si O O O O Hf O Hf Hf Hf O O O O O O Hf Hf Hf O O O Hf Hf Hf O O O O O Hf O O O O Hf Hf O O Hf O Hf O O O Hf Hf O O O Hf Hf O O Hf O Hf Hf O Hf O Hf O O O O O O O O O O O O O Zr O O Zr O O Be O O O Be O Zr O Be O O Be Zr", "tags": "00011101010000001100100100011011000111101101111110000000010110110001011022212212211211211212211211212222111122221212121212111122212211111111222211111111111111111111", "positions_angstrom": [[7.484, 8.54, 6.454], [7.099, 0.85, 6.443], [1.597, 6.34, 6.112], [2.392, 0.113, 12.814], [5.295, 4.524, 12.389], [8.042, 8.806, 11.306], [4.735, 9.194, 9.121], [8.294, 9.654, 12.71], [6.748, 2.186, 5.576], [9.751, 10.223, 12.164], [2.865, 2.581, 6.579], [6.34, 3.605, 7.687], [8.898, 7.745, 6.501], [1.711, 3.65, 6.142], [1.023, 4.974, 6.753], [5.766, 0.5, 7.342], [2.815, 5.103, 12.807], [7.9, 4.477, 12.306], [5.43, 6.338, 6.218], [4.28, 2.982, 5.939], [6.459, 2.486, 11.242], [6.027, 9.98, 8.593], [9.657, 0.68, 8.273], [9.56, 2.635, 11.646], [5.428, 6.012, 7.833], [2.886, 7.628, 8.069], [1.308, 4.886, 8.355], [3.756, 4.117, 12.009], [1.534, 6.21, 10.547], [9.919, 5.189, 6.562], [6.603, 0.268, 9.919], [10.314, 4.317, 13.584], [6.574, 5.019, 8.47], [10.076, 2.051, 9.067], [5.82, 3.424, 6.146], [1.398, 3.088, 10.427], [6.293, 0.897, 11.386], [3.618, 2.584, 12.676], [1.587, 7.689, 11.174], [6.456, 7.503, 5.788], [3.168, 1.297, 10.459], [9.888, 4.651, 9.992], [7.07, 8.876, 8.002], [3.278, 7.696, 16.569], [6.579, 4.092, 11.487], [6.523, 4.832, 10.053], [9.085, 3.538, 12.952], [3.438, 1.037, 12.051], [9.517, 9.322, 10.797], [3.097, 2.569, 8.179], [2.08, 8.963, 5.983], [1.762, 10.338, 6.813], [2.645, 7.499, 6.464], [8.332, 1.097, 7.463], [2.472, 10.2, 8.257], [7.482, 9.965, 5.642], [10.321, 6.966, 8.512], [2.614, 8.687, 10.465], [4.007, 6.961, 5.775], [0.47, 5.733, 9.43], [8.243, 8.774, 14.003], [2.395, 1.121, 6.058], [9.507, 10.017, 9.368], [3.735, 3.913, 10.395], [0.201, 0.15, 7.142], [9.241, 6.435, 7.391], [7.943, 5.784, 8.082], [10.303, 3.082, 10.294], [3.154, 8.936, 8.991], [0.09, 8.16, 10.888], [2.818, 2.717, 9.76], [5.884, 4.93, 5.49], [5.823, 4.452, 21.471], [5.826, 7.952, 21.465], [8.351, 0.958, 21.665], [0.977, 0.939, 19.096], [8.348, 7.957, 21.662], [4.567, 0.952, 23.048], [5.556, 1.146, 19.449], [9.816, 4.454, 23.06], [3.097, 7.949, 21.656], [8.642, 9.179, 17.617], [6.637, 6.225, 19.855], [0.576, 0.965, 21.467], [1.348, 7.556, 18.356], [4.742, 7.77, 18.79], [4.568, 4.45, 23.054], [8.928, 2.232, 16.222], [2.998, 3.335, 18.13], [5.857, 2.704, 23.428], [8.352, 2.625, 14.095], [0.572, 4.452, 21.477], [9.817, 7.955, 23.049], [4.362, 3.298, 14.945], [4.893, 6.505, 16.863], [3.417, 2.698, 23.483], [9.696, 1.56, 18.043], [9.264, 6.416, 19.007], [0.608, 9.707, 23.411], [10.619, 1.893, 15.443], [1.985, 9.703, 21.944], [0.575, 7.951, 21.467], [3.101, 0.955, 21.658], [3.418, 9.7, 23.469], [7.743, 0.618, 15.486], [5.51, 0.603, 16.207], [6.04, 4.324, 19.305], [7.06, 2.576, 19.897], [8.667, 6.21, 23.482], [9.82, 0.956, 23.052], [5.828, 0.962, 21.469], [1.981, 2.702, 21.957], [7.298, 0.477, 12.674], [5.856, 9.703, 23.416], [4.525, 2.84, 19.49], [7.233, 6.205, 21.954], [1.837, 0.694, 15.664], [8.348, 4.455, 21.674], [7.278, 4.295, 17.758], [3.418, 6.205, 23.48], [8.584, 5.706, 17.304], [7.235, 9.707, 21.952], [1.84, 2.616, 19.773], [1.53, 6.188, 14.873], [8.342, 10.682, 18.77], [4.458, 5.079, 18.201], [4.566, 7.95, 23.044], [1.98, 6.199, 21.956], [8.67, 9.706, 23.48], [7.79, 8.6, 15.933], [0.607, 6.207, 23.428], [7.233, 2.706, 21.959], [1.481, 9.787, 17.177], [4.42, 10.586, 18.127], [6.889, 9.909, 19.881], [1.253, 9.302, 14.754], [6.794, 1.171, 17.796], [5.828, 1.954, 14.57], [9.974, 9.965, 19.703], [6.989, 6.803, 16.575], [8.669, 2.705, 23.488], [5.856, 6.204, 23.42], [0.609, 2.702, 23.431], [3.097, 4.451, 21.671], [1.755, 4.532, 17.159], [1.146, 7.788, 16.152], [2.406, 2.856, 14.975], [1.988, 7.741, 12.746], [10.312, 7.985, 19.44], [4.668, 5.192, 15.412], [3.717, 0.378, 15.37], [2.156, 6.294, 13.483], [2.135, 9.842, 19.81], [4.912, 0.367, 12.011], [5.92, 9.145, 16.089], [7.27, 1.469, 14.172], [4.473, 2.637, 16.771], [0.938, 4.191, 15.346], [9.54, 4.197, 16.312], [5.737, 7.471, 19.911], [2.025, 1.653, 17.491], [9.674, 7.219, 16.233], [1.913, 9.272, 13.385], [3.199, 8.971, 18.266]]}, "run_times": ["melt and quench of 2 cells with the learned potential PET-MAD, 64 runs (164 atoms): 2,131 to 5,766 s each on 4 vCPUs (AMD EPYC, Intel Xeon).", "r²SCAN relaxation, 128 runs (164 atoms): 101 to 643 s each on 16 vCPUs (AMD EPYC, Intel Xeon).", "HSE06 single point, 4 runs (164 atoms): 531 to 794 s each on 16 vCPUs (AMD EPYC, Intel Xeon)."]}